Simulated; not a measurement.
{"formula": "Ba3CaSb2O9", "space_group": "P-3m1", "property": "infrared spectrum", "method": {"name": "r²SCAN, from the harmonic vibrations at Γ and the Born charges", "program": "dft", "known_error": "In our tests of r²SCAN on 200 measured infrared and Raman lines of 41 crystals, half of the frequencies were within 1.6% and nine in ten within 7%, soft ones worst, but no intensity was compared with a measurement."}, "notes": ["By symmetry, the optical modes are 4A1g + 5Eg, seen in Raman spectra alone; 7A2u + 9Eu, seen in infrared spectra alone; and 2A1u + A2g, seen in neither.", "Only a few kinds of bond are examined in naming a mode's motion, so it may also stretch others.", "The lines are at their harmonic, transverse frequencies. Stability away from Γ wasn't calculated. Intensities are areas, averaged over directions and for a mole of the formula as it's written. A relative one has the largest as 100, and is null where symmetry forbids the line. Brackets give the direction of the field that is absorbed. Only the main shares of the kinetic energy are given.", "The values leave out spin–orbit coupling.", "The remaining notes are on the crystal's structure and ground state.", "The gap in r²SCAN is typically 20 to 30% too narrow, by our tests."], "caution": "Some of these results are doubtful; see the notes after them.", "structure": {"cell": {"a": 5.894, "c": 7.279}, "sites": [["Ba", "1a", 0, 0, 0], ["Ba", "2d", "1/3", "2/3", 0.3402], ["Ca", "1b", 0, 0, 0.5], ["Sb", "2d", "1/3", "2/3", 0.8348], ["O", "3e", 0.5, 0, 0], ["O", "6i", 0.1756, 0.8244, 0.6875]], "relaxed_in": "r²SCAN", "starting_structure": "a calculated one from the Alexandria database"}, "values": {"infrared_active_lines": 16, "strongest_line_cm-1": 250, "its_intensity_km_per_mol": 2434, "total_intensity_km_per_mol": 11571, "highest_polar_longitudinal_frequency_cm-1": 762, "lines": [{"frequency_cm-1": 87, "symmetry": "A1u", "relative_intensity": null, "raman_active": false, "kinetic_energy": "O 100%"}, {"frequency_cm-1": 95, "symmetry": "Eg", "relative_intensity": null, "raman_active": true, "kinetic_energy": "Ba 95%"}, {"frequency_cm-1": 95, "symmetry": "A1g", "relative_intensity": null, "raman_active": true, "kinetic_energy": "Ba 96%"}, {"frequency_cm-1": 96, "symmetry": "Eu (⊥ c)", "relative_intensity": 13, "raman_active": false, "kinetic_energy": "Ba 73%, O 22%"}, {"frequency_cm-1": 99, "symmetry": "Eu (⊥ c)", "relative_intensity": 3, "raman_active": false, "kinetic_energy": "O 84%"}, {"frequency_cm-1": 99, "symmetry": "A2u (∥ c)", "relative_intensity": 1, "raman_active": false, "kinetic_energy": "Ba 95%"}, {"frequency_cm-1": 118, "symmetry": "A2u (∥ c)", "relative_intensity": 18, "raman_active": false, "kinetic_energy": "Ba 51%, Sb 27%, O 21%"}, {"frequency_cm-1": 127, "symmetry": "Eu (⊥ c)", "relative_intensity": 35, "raman_active": false, "kinetic_energy": "Ba 61%, O 21%, Sb 15%"}, {"frequency_cm-1": 145, "symmetry": "Eg", "relative_intensity": null, "raman_active": true, "kinetic_energy": "O 65%, Sb 31%"}, {"frequency_cm-1": 145, "symmetry": "A2g", "relative_intensity": null, "raman_active": false, "kinetic_energy": "O 100%"}, {"frequency_cm-1": 199, "symmetry": "Eu (⊥ c)", "relative_intensity": 67, "raman_active": false, "kinetic_energy": "O 84%"}, {"frequency_cm-1": 233, "symmetry": "A1g", "relative_intensity": null, "raman_active": true, "kinetic_energy": "Sb 81%, O 17%"}, {"frequency_cm-1": 250, "symmetry": "Eu (⊥ c)", "relative_intensity": 100, "raman_active": false, "kinetic_energy": "O 76%"}, {"frequency_cm-1": 251, "symmetry": "A1u", "relative_intensity": null, "raman_active": false, "kinetic_energy": "O 100%"}, {"frequency_cm-1": 267, "symmetry": "A2u (∥ c)", "relative_intensity": 51, "raman_active": false, "kinetic_energy": "Ca 52%, O 43%"}, {"frequency_cm-1": 280, "symmetry": "Eg", "relative_intensity": null, "raman_active": true, "kinetic_energy": "O 55%, Sb 44%"}, {"frequency_cm-1": 288, "symmetry": "Eu (⊥ c)", "relative_intensity": 2, "raman_active": false, "kinetic_energy": "Ca 75%, Sb 17%"}, {"frequency_cm-1": 319, "symmetry": "A2u (∥ c)", "relative_intensity": 20, "raman_active": false, "kinetic_energy": "Sb 33%, O 32%, Ca 31%"}, {"frequency_cm-1": 347, "symmetry": "Eg", "relative_intensity": null, "raman_active": true, "kinetic_energy": "O 84%"}, {"frequency_cm-1": 352, "symmetry": "Eu (⊥ c)", "relative_intensity": 1, "raman_active": false, "kinetic_energy": "O 98%"}, {"frequency_cm-1": 358, "symmetry": "A2u (∥ c)", "relative_intensity": 8, "raman_active": false, "kinetic_energy": "O 93%"}, {"frequency_cm-1": 409, "symmetry": "A1g", "relative_intensity": null, "raman_active": true, "kinetic_energy": "O 88%"}, {"frequency_cm-1": 473, "symmetry": "Eu (⊥ c)", "relative_intensity": 4, "raman_active": false, "kinetic_energy": "O 99%", "motion": "stretches Sb–O"}, {"frequency_cm-1": 599, "symmetry": "A2u (∥ c)", "relative_intensity": 44, "raman_active": false, "kinetic_energy": "O 94%", "motion": "stretches Sb–O"}, {"frequency_cm-1": 656, "symmetry": "Eg", "relative_intensity": null, "raman_active": true, "kinetic_energy": "O 94%", "motion": "stretches Sb–O"}, {"frequency_cm-1": 664, "symmetry": "Eu (⊥ c)", "relative_intensity": 96, "raman_active": false, "kinetic_energy": "O 92%", "motion": "stretches Sb–O"}, {"frequency_cm-1": 740, "symmetry": "A2u (∥ c)", "relative_intensity": 11, "raman_active": false, "kinetic_energy": "O 97%", "motion": "stretches Sb–O"}, {"frequency_cm-1": 772, "symmetry": "A1g", "relative_intensity": null, "raman_active": true, "kinetic_energy": "O 95%", "motion": "stretches Sb–O"}]}, "ground_state": {"method": "r²SCAN", "program": "dft", "energy_above_hull_meV_per_atom": 7, "magnetic_order": "none"}, "notes_on_the_results": {"notes": ["The second strongest line, at 664 cm⁻¹, is 96% as strong as the strongest, so a small error could make them change places.", "The Born charges, as means over directions and each element's atoms, are 2.73 for Ba, 2.78 for Ca, 4.85 for Sb and −2.30 for O. A line's dipole needn't follow from the mean Born charges, since their principal values run from −3.87 to −1.66 for O.", "The remaining notes are on the crystal's structure and ground state.", "The crystal lies 7 meV per atom above another structure of this formula, a measured one (COD 2104082) in space group C2/c."]}, "run_times": {"this_property": ["r²SCAN DFPT Γ-point phonons, permittivity and Born charges with their ground state (15 atoms, 100 k-points, further k-points of its own for the field's response): 73 s on 16 vCPUs (Intel Xeon)."]}}